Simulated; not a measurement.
{"formula": "ScZr2Cu3", "space_group": "Cmmm", "property": "electric field gradients and quadrupole couplings", "method": {"name": "r²SCAN", "program": "dft", "known_error": "In our tests on 74 crystals, none a known magnet or with a U, 83 quadrupole couplings lay typically 10% from the measured ones, but small ones can be far off, and in four salts with nearly degenerate d orbitals Fe's Mössbauer splittings were mostly 1.6 to 3 times too large."}, "notes": ["The gradients are for atoms at rest. Vzz is the tensor's principal value of largest size. A coupling is the size of eQVzz/h, for the isotope's tabulated quadrupole moment Q (Stone, IAEA, INDC(NDS)-0833, 2021). A site's number counts its element's sites in the structure's order.", "The gradients are those of the magnetic state, whose order, uneven filling of the orbitals or slight distortion can give a site a gradient or an asymmetry that the structure's symmetry forbids. Where it makes a site's atoms differ, the largest is given. An NQR line leaves out the hyperfine field of that order, which would split it.", "The remaining notes are on the crystal's structure and ground state.", "r²SCAN can give a metal moments that are too large, or that the real one lacks, and can choose the wrong order."], "caution": "Some of these results are doubtful; see the notes after them.", "values": {"sites": {"Sc": {"Vzz_1e21_V_per_m2": -0.58, "asymmetry": 0.32, "isotope": "45Sc", "quadrupole_coupling_size_MHz": 3.11, "highest_NQR_line_MHz": 0.659}, "Zr1": {"Vzz_1e21_V_per_m2": -2.93, "asymmetry": 0.2, "isotope": "91Zr", "quadrupole_coupling_size_MHz": 12.5, "highest_NQR_line_MHz": 3.71}, "Zr2": {"Vzz_1e21_V_per_m2": -1.69, "asymmetry": 0.26, "isotope": "91Zr", "quadrupole_coupling_size_MHz": 7.2, "highest_NQR_line_MHz": 2.13}, "Zr3": {"Vzz_1e21_V_per_m2": 1.42, "asymmetry": 0.13, "isotope": "91Zr", "quadrupole_coupling_size_MHz": 6.06, "highest_NQR_line_MHz": 1.81}, "Cu1": {"Vzz_1e21_V_per_m2": -1.32, "asymmetry": 0.63, "Vzz_axis": "along c (towards a neighbouring Cu)", "isotope": "63Cu", "quadrupole_coupling_size_MHz": 7.0, "highest_NQR_line_MHz": 3.72}, "Cu2": {"Vzz_1e21_V_per_m2": -0.65, "asymmetry": 0.08, "Vzz_axis": "at 86° to its shortest bond (to Sc)", "isotope": "63Cu", "quadrupole_coupling_size_MHz": 3.47, "highest_NQR_line_MHz": 1.73}}}, "structure": {"cell": {"a": 4.589, "b": 13.754, "c": 6.537}, "sites": [["Sc", "4i", 0, 0.332, 0], ["Zr", "2a", 0, 0, 0], ["Zr", "2d", 0, 0, 0.5], ["Zr", "4j", 0, 0.3361, 0.5], ["Cu", "4l", 0, 0.5, 0.2299], ["Cu", "8n", 0, 0.1689, 0.2441]], "relaxed_in": "r²SCAN", "starting_structure": "a calculated one from the Alexandria database"}, "ground_state": {"method": "r²SCAN", "program": "dft", "energy_above_hull_meV_per_atom": 42, "magnetic_order": "ferromagnetic", "kind_of_order_is_decided_in_this_method": false}, "notes_on_the_results": {"notes": ["At Cu2, a coarser mesh of k-points changes the gradient by 6%.", "By Löwdin's projections, Cu1's d orbitals hold 9.66 electrons, and dxy + dx²−y² − (dxz + dyz)/2 − dz² is 0.00, with z along the axis of Vzz; Cu2's d orbitals hold 9.67 electrons, and dxy + dx²−y² − (dxz + dyz)/2 − dz² is 0.00, with z along the axis of Vzz. These counts move charge from anions to cations, so they compare only between sites with like neighbours, and to about 0.03 electron. A positive imbalance makes Vzz more positive, but uneven p orbitals, which aren't counted, often outweigh it.", "At Sc, Zr1, Zr2 and Zr3, a coarser mesh of k-points may change the gradient by up to a quarter, or by 0.04 × 10²¹ V/m² where it is small.", "The remaining notes are on the crystal's structure and ground state.", "The magnetic order is undecided, since the lowest states are too close to rank with confidence."]}, "run_times": {"this_property": ["r²SCAN single point with electric field gradients, 2 runs (12 atoms, spin-polarised): 31 s (432 k-points) and 74 s (900 k-points) on 16 vCPUs (AMD EPYC).", "r²SCAN single point (12 atoms, 432 k-points, spin-polarised): 83 s on 16 vCPUs (Intel Xeon).", "Together these used 50 vCPU-minutes."]}}